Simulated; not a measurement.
{"formula": "Na2Ce(CO3)(PO4)", "space_group": "P2_1/m", "property": "band gap", "method": {"name": "HSE06, without phonons or spin–orbit coupling", "program": "dft", "known_error": "We have no test on such magnets, and in our tests on 44 magnetic insulators of 3d metals HSE06 missed the measured gap by 0.7 eV on average."}, "notes": ["Coordinates of k are in the reciprocal axes of the conventional cell.", "The remaining notes are on the crystal's structure and ground state.", "r²SCAN+U can choose the wrong magnetic order, or give one to a crystal that really has none."], "caution": "The crystal's structure or ground state is in some doubt; see the notes after the results.", "structure": {"cell": {"a": 5.188, "b": 7.07, "c": 9.396, "beta": 89.35}, "sites": [["Na", "4f", 0.257, 0.0079, 0.1974], ["Ce", "2e", 0.2103, 0.25, 0.5979], ["C", "2e", 0.2337, 0.25, 0.904], ["P", "2e", 0.7175, 0.25, 0.4031], ["O", "2e", 0.0139, 0.25, 0.839], ["O", "2e", 0.2522, 0.25, 0.0368], ["O", "2e", 0.4349, 0.25, 0.3564], ["O", "2e", 0.4372, 0.25, 0.82], ["O", "2e", 0.7113, 0.25, 0.5694], ["O", "4f", 0.1315, 0.5742, 0.6458]], "relaxed_in": "r²SCAN+U (U = 1 eV on Ce)", "starting_structure": "a calculated one from the Materials Project"}, "values": {"band_gap_eV": 4.55, "gap_type": "direct", "valence_top_at": "Γ", "conduction_bottom_at": "Γ", "least_direct_gap_eV": 4.55, "sizes_of_the_largest_moments_within_atomic_spheres_μB": {"Ce": 0.94}}, "ground_state": {"method": "r²SCAN+U", "program": "dft", "energy_above_hull_meV_per_atom": 56, "band_gap_eV": 2.0, "magnetic_order": "ferromagnetic", "kind_of_order_is_decided_in_this_method": false}, "notes_on_the_results": {"notes": ["Both edges belong to the majority spin.", "The valence bands are as high at the zone-boundary point k = (0, 0, 0.5), to within 0.01 eV.", "The remaining notes are on the crystal's structure and ground state.", "The magnetic order is undecided, since the lowest states are too close to rank with confidence."]}, "run_times": {"this_property": ["HSE06 single point with band energies (24 atoms, 24 k-points, bands at 4 k-points, spin-polarised): 4.7 min on 16 vCPUs (Intel Xeon)."]}}